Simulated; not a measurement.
{"step": "Al(N(CH3)2)(acac)* → Al(N(CH3)2)* + acac*", "abbreviations": {"acac": "acetylacetonate, C5H7O2"}, "face": "CoAl(110)", "about": "Part of a network of reactions for the thermal atomic layer deposition of CoAl on itself. The slab was cut from the crystal at rev-vdW-DF2's lattice (a = 2.839 Å), and is 6.2 Å thick, with its lowest 50% of atoms held and Al and Co outermost. It's the face that NiAl and RhAl have lowest in rev-vdW-DF2, and its surface energy is 5% above that of CoAl's own lowest, (210), at the middle of the film's range of chemical potentials. In rev-vdW-DF2's tests of this slab with Cl, CO and an adatom, a finer k-mesh than the energies' moved an energy of adsorption by up to 0.02 eV (0.8%), a wider cell (where the site was the same) by 0.006 eV (0.3%), and more held layers by 0.04 eV (1.9%), where the percentages are of those energies' mean size. The clean slab has no moment in rev-vdW-DF2, but r²SCAN+rVV10 has a magnetic state that is 41 meV an atom lower, which isn't used.", "method": "Plane-wave PAW DFT in our DFT code. rev-vdW-DF2 made the structures and vibrations, from starts that learned potentials proposed, and r²SCAN+rVV10, optB88-vdW and RPBE are single points on those structures. optB88-vdW is close kin to rev-vdW-DF2, so their agreement shows little, and RPBE has no dispersion, so it binds large fragments too weakly. A star marks what is adsorbed. Each fragment is alone in its cell on a clean face, where a film that grows is crowded and rough. Energies are electronic, with no zero-point energy unless they say so. The slab is Al56Co56, with its lowest 56 atoms held, in a cell of 1.60 nm² by 25 Å, with a dipole correction. Its k-mesh is 2×2 shifted for structures and 2×2 shifted for energies, which are extrapolated from a Gaussian smearing of 0.2 eV. Each energy had a search for lower electronic states. rev-vdW-DF2's also tested for a magnet, and the other methods have spin only where it found one. Wavenumbers are with the slab held still, so by the reduced mass the stretch of a bond to one of its atoms is too low, by up to about half where that atom is much the lighter. Reactants and products are each at their lowest found, and apart, from runs that aren't among those timed here. Atoms count as bonded within 1.22 times the sum of their covalent radii plus 0.1 Å, and hollows of different stacking aren't told apart.", "search": "The learned potential PET-MAD began 32 scans, and refined the lowest, which it also tried at 24 other places. Another learned potential climbed from 32 copies of the lowest tops. DFT tried 2 of the lowest paths, and a lower one may exist. Moves between sites and conformers are taken to be faster than the step. One calculator jumped between all these structures, which is the likely cause of any warning on its trajectory's energy.", "known_errors": ["Against 15 barriers of small molecules on Ru, Rh, Ir and NiAl, derived from measurements (three are those of functionals that match molecular beams, one of them RPBE), the mean absolute error was 0.41 eV (46% of the mean size) in rev-vdW-DF2, 0.50 (55%) in r²SCAN+rVV10, 0.35 (39%) in optB88-vdW and 0.16 (18%) in RPBE. On average rev-vdW-DF2 put the 7 from the gas 0.56 eV (77%) too low, the 5 splittings on the surface 0.29 eV (31%) too low and the 3 recombinations 0.28 eV (22%) too high. In rev-vdW-DF2, 29 differences between them of over 0.2 eV (0.87 on average) were 58% off, and 86% had the right sign. So rev-vdW-DF2 missed our pass mark (0.2 eV and 25%, with differences under 50% off and 85% right in sign). RPBE met it. Trends between faces are barely tested. No measured case had a halogen, a precursor or a large ligand, or was on Mo or a silicide.", "In all 26 whole reactions that were checked against tabulated enthalpies (of metal halides, carbonyls and RuO₄), all four methods put the way from the gaseous precursor to the film too far uphill, by a mean 1.6 to 1.9 eV a molecule (47% to 57% of the mean size). Their spread doesn't show this error, and how it's shared among the steps is unknown.", "A random 162 steps were searched again on PET-MAD alone, about three times as hard and from another seed. In rev-vdW-DF2 its top was over 0.1 eV lower (about 14% of a typical barrier) in 24, and that much higher in 11. Only 10 of the lower ones were converged saddles that lead to the products, and those were at most 0.5 eV lower.", "As a test of the program alone, VASP made r²SCAN+rVV10 single points on the same structures for 1099 steps of smaller fragments without spin. Its barriers differed from our DFT code's by a mean 0.004 eV (0.6% of their mean size), and by at most 0.03."], "outcome": "The top is a saddle that was converged on DFT's forces, with a negative curvature along its mode. DFT relaxations from its two sides gave the structures before and after it. Those could stop at 0.05 eV/Å, so either may be a shelf and no true minimum. It's the highest point of a path of several stages, not all of which DFT followed.", "top_above_the_reactants_eV": {"rev-vdW-DF2": 0.97, "r²SCAN+rVV10": 0.91, "optB88-vdW": 1.19, "RPBE": 1.61, "range": "0.70 eV, 60% of their mean size (0.28 eV without RPBE)"}, "reaction_energy_eV": {"rev-vdW-DF2": 0.62, "r²SCAN+rVV10": 0.41, "optB88-vdW": 0.89, "RPBE": 1.1, "range": "0.69 eV, 91% of their mean size (0.48 eV without RPBE)", "signs": "agree"}, "rates": {"about": "By transition-state theory, at kT/h over the highest in free energy of the top and the two sides, with no tunnelling, diffusion or count of equivalent paths. Where two fragments meet, a constant is per site, and is to be multiplied by both coverages. The adsorbate's atoms vibrate harmonically on a rigid slab, with imaginary modes and those under 50 cm⁻¹ raised to that, which understates the entropy of what is loosely bound.", "°C": [200, 300, 400], "forward": {"rev-vdW-DF2_zero_point_change_to_the_top_eV": -0.1, "rev-vdW-DF2_prefactor_over_the_top_at_300_°C_per_s": "1.5e+12", "log10_rate_constant_per_s": {"rev-vdW-DF2": [2.9, 4.6, 5.8], "r²SCAN+rVV10": [3.5, 5.0, 6.1], "optB88-vdW": [0.5, 2.6, 4.1], "RPBE": [-3.9, -1.1, 0.9], "range": [7.4, 6.1, 5.2], "range_without_RPBE": [3.0, 2.4, 2.0]}}, "backward": {"rev-vdW-DF2_zero_point_change_to_the_top_eV": -0.02, "rev-vdW-DF2_prefactor_over_the_top_at_300_°C_per_s": "6.2e+12", "log10_rate_constant_per_s": {"rev-vdW-DF2": [9.3, 9.9, 10.4], "r²SCAN+rVV10": [7.6, 8.5, 9.2], "optB88-vdW": [9.8, 10.3, 10.7], "RPBE": [7.5, 8.4, 9.1], "range": [2.3, 1.9, 1.6], "range_without_RPBE": [2.2, 1.8, 1.5]}}}, "in_rev-vdW-DF2": {"apart": {"Al(N(CH3)2)(acac)*": "Al to 1 Al and 1 Co; N to 1 Al", "Al(N(CH3)2)*": "Al to 2 Al and 2 Co", "acac*": "C to 1 Co (×2); O to 1 Al and 1 Co (×2); C to 1 Al and 1 Co"}, "along_the_path": {"before": {"eV_against_the_top_on_the_structures_mesh": -0.59, "parting_Al1–O7_Å": 1.87, "bonded": "Al to 2 Al and 1 Co; C to 1 Co (×3); O to 1 Al; O to 2 Al and 1 Co"}, "top": {"eV_against_the_top_on_the_structures_mesh": 0.0, "parting_Al1–O7_Å": 2.37, "bonded": "Al to 2 Al and 2 Co; C to 1 Co (×3); O to 2 Al; O to 2 Al and 1 Co"}, "after": {"eV_against_the_top_on_the_structures_mesh": -0.03, "parting_Al1–O7_Å": 2.86, "bonded": "Al to 2 Al and 2 Co; C to 1 Co (×3); O to 2 Al; O to 2 Al and 1 Co"}}, "at_the_top": {"bonds_to_the_slab_Å": {"Al1–Co(s)": [2.41, 2.42], "Al1–Al(s)": [2.68, 2.77], "C6–Co(s)": [2.0], "O7–Al(s)": [2.0, 2.14], "C8–Co(s)": [2.11], "C10–Co(s)": [1.99], "O15–Co(s)": [1.97], "O15–Al(s)": [2.02, 2.16]}, "own_bonds_Å": {"C2–C6": 1.51, "Al1–O7": 2.37, "C6–O7": 1.44, "C6–C8": 1.44, "C8–C10": 1.47, "C10–C11": 1.5, "C10–O15": 1.38, "Al1–N20": 1.79, "C16–N20": 1.45, "N20–C21": 1.45}, "bader_charge_e": -1.05, "bader_charges_e": {"Al1": 1.71, "C2": 0.04, "C6": 0.28, "O7": -1.37, "C8": -0.19, "C10": 0.39, "C11": 0.03, "O15": -1.29, "C16": 0.35, "N20": -1.42, "C21": 0.36}, "work_function_eV": {"clean": 5.01, "with_it": 4.25}, "d_band_centre_of_the_bonded_atoms_when_clean_eV": -0.72, "largest_move_of_a_slab_atom_Å": 0.27, "wavenumbers_cm-1": "22i 36 56 59 84 101 128 138 167 183 187 209 228 234 242 244 260 275 283 289 361 374 380 420 445 491 553 630 647 723 798 889 924 974 985 1002 1017 1052 1056 1075 1120 1157 1160 1207 1222 1260 1349 1355 1383 1396 1414 1417 1419 1419 1422 1424 1429 1448 1467 2857 2864 2887 2898 2905 2908 2971 2976 2982 2994 2997 3011 3017", "structure_Å": "Al1 0.00 0.00 1.76; C2 4.15 -1.50 2.85; H3 4.97 -2.22 2.97; H4 3.64 -1.37 3.83; H5 4.59 -0.53 2.57; C6 3.15 -1.98 1.83; O7 2.13 -1.01 1.55; C8 2.80 -3.38 1.84; H9 3.49 -4.01 2.41; C10 1.44 -3.96 1.78; C11 0.99 -4.89 2.87; H12 0.93 -4.33 3.82; H13 0.00 -5.30 2.63; H14 1.71 -5.71 3.00; O15 0.47 -3.10 1.28; C16 -1.48 0.22 4.18; H17 -2.28 0.03 3.45; H18 -1.68 1.19 4.67; H19 -1.54 -0.56 4.96; N20 -0.18 0.21 3.53; C21 0.92 0.48 4.44; H22 0.99 -0.30 5.22; H23 0.79 1.45 4.95; H24 1.87 0.51 3.89; Al(s) -1.30 1.63 -0.07; Al(s) 1.08 -1.69 -0.02; Co(s) 1.00 0.85 -0.26; Co(s) -1.21 -0.81 -0.17; Co(s) 3.54 -2.66 -0.01; Al(s) 3.32 -0.06 0.04; Co(s) 1.14 -4.26 -0.17; Al(s) -1.26 -3.30 0.02"}}, "notes": ["Whatever has over nine atoms other than H is in a wider cell than the rest. Each energy is taken against its own cell's clean slab."], "run_times": ["a search for a fragment's poses with the learned potential PET-MAD (136 atoms): 1,164 s on 16 vCPUs (AMD EPYC).", "a search for a step's saddles with the learned potential PET-MAD (136 atoms): 3,486 s on 16 vCPUs (AMD EPYC).", "rev-vdW-DF2 search for a saddle and its ends in our DFT code, with the learned potential PET-MAD choosing the steps, 2 runs (136 atoms): 1,526 to 3,702 s each on 16 vCPUs (AMD EPYC, Intel Xeon).", "rev-vdW-DF2 relaxation of a slab in our DFT code (112 atoms): 90 s on 16 vCPUs (AMD EPYC).", "rev-vdW-DF2 single point on a slab in our DFT code, with a search for lower electronic states, 3 runs (112 to 136 atoms): 39 to 1,901 s each on 16 vCPUs (AMD EPYC, Intel Xeon).", "r²SCAN+rVV10 single point on a slab in our DFT code, with a search for lower electronic states, 2 runs (112 to 136 atoms): 179 to 229 s each on 16 vCPUs (AMD EPYC).", "optB88-vdW single point on a slab in our DFT code, with a search for lower electronic states, 2 runs (112 to 136 atoms): 43 to 59 s each on 16 vCPUs (AMD EPYC).", "RPBE single point on a slab in our DFT code, with a search for lower electronic states, 2 runs (112 to 136 atoms): 34 to 37 s each on 16 vCPUs (AMD EPYC).", "searches for saddles and their ends with a learned potential, and not DFT (136 atoms): 34 s on one shared H100.", "rev-vdW-DF2 force constants of an adsorbate by finite differences in our DFT code, 4 runs (136 atoms): 802 to 3,328 s each on 16 vCPUs (AMD EPYC, Intel Xeon)."]}